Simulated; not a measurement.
{"formula": "Fe2AlSi", "space_group": "P4/mmm", "property": "relaxed structure and formation energy", "method": {"name": "r²SCAN", "program": "dft", "known_error": "On magnetic metals in our tests, it missed measured formation enthalpies by 0.08 eV per atom and volumes by 2% on average. Its competing phases and elements may have used one too. Put on one zero, their energies agreed within 0.13 meV per atom in nine of ten, but about one magnetic run in fifty ended in another state."}, "notes": ["A learned potential took the relaxation's first steps, and DFT finished it. No distortion of lower symmetry was looked for, except any that an order of spins or orbitals brings, so the crystal may be unstable against one.", "The hull is built from a list of measured and predicted phases of these elements, in the same method. Most of those were relaxed by a learned potential and then loosely by DFT, which in a few left the potential's cell as it was.", "In our tests the cohesive energies of 22 transition metals missed by 0.4 eV per atom on average, and a compound carries its elements' errors in proportion.", "The states at the Fermi level are averaged over about 0.1 eV.", "The formation energy is relative to ferromagnetic bcc Fe, fcc Al and diamond Si.", "r²SCAN puts the magnetic metals Cr, Fe and Co too low in energy beside many of their compounds, so one that has been made can seem unstable, most of all where that element is among its competing phases. In our tests, the formation energies of CoSb, Co₂P, Zr₂Co, HfCo₂, FeGe, FeSi and Cr₃Si lay about 0.1 to 0.2 eV per atom above measured ones, but those of Pt's alloys with Cr or Fe (CrPt₃, FePt, FePt₃ and Fe₃Pt) lay about as far below."], "caution": "Some of these results are doubtful; see the notes after them.", "structure": {"cell": {"a": 3.92, "c": 2.787}, "sites": [["Fe", "2e", 0, 0.5, 0.5], ["Al", "1a", 0, 0, 0], ["Si", "1c", 0.5, 0.5, 0]], "relaxed_in": "r²SCAN", "before_relaxation": {"source": "a calculated one from the Alexandria database", "space_group": "P4/mmm", "cell": {"a": 3.954, "c": 2.818}, "sites": [["Fe", "2e", 0, 0.5, 0.5], ["Al", "1a", 0, 0, 0], ["Si", "1c", 0.5, 0.5, 0]]}}, "values": {"formation_energy_eV_per_atom": -0.235, "energy_above_hull_meV_per_atom": 44, "cohesive_energy_eV_per_atom": 4.63, "band_gap_eV": 0.0, "states_at_fermi_level_per_eV_per_atom": 0.63, "unenhanced_sommerfeld_coefficient_mJ_per_K2_per_mol_of_atoms": 1.49, "density_g_per_cm3": 6.47, "volume_Å3_per_atom": 10.71, "magnetic_order": "ferromagnetic", "kind_of_order_is_decided_in_this_method": false, "net_moment_μB_per_formula_unit": 0.39, "dimensions_of_bonding": 3, "is_polar": false, "nearest_neighbours_Å": {"Fe–Al": 2.4, "Fe–Si": 2.4}, "neighbours": {"Fe": "4 Al at 2.40 Å, 4 Si at 2.40 Å and 6 Fe (4 at 2.77 and 2 at 2.79 Å)", "Al": "8 Fe at 2.40 Å, 4 Si at 2.77 Å and 2 Al at 2.79 Å", "Si": "8 Fe at 2.40 Å, 4 Al at 2.77 Å and 2 Si at 2.79 Å"}, "lowest_mixture_of_other_formulas": [{"formula": "Fe6AlSi5", "space_group": "Immm", "share_of_atoms": 0.6, "formation_energy_eV_per_atom": -0.302, "structure_is_by_analogy": true}, {"formula": "Fe3Al4", "space_group": "C2/m", "share_of_atoms": 0.28, "formation_energy_eV_per_atom": -0.251, "structure_is_by_analogy": true}, {"formula": "Fe2Al", "space_group": "P-3m1", "share_of_atoms": 0.12, "formation_energy_eV_per_atom": -0.227, "structure_is_from": "Alexandria"}], "energy_above_that_mixture_meV_per_atom": 44}, "notes_on_the_results": {"notes": ["Another structure of this formula, one from OQMD in space group Pm-3m, lies 16 meV per atom below the crystal. That structure has a formation energy of −0.250 eV per atom and 10.7 Å³ per atom, and is listed with 16 atoms in its primitive cell. On its own mesh of k-points, that structure's gap is zero in r²SCAN.", "The magnetic order is undecided, since the lowest states are too close to rank with confidence. DFT often gives a metal weak moments that the real one lacks, so this one's may not be real."]}, "run_times": {"relaxation_and_ground_state": ["The learned potential PET-OMat, first guess at the structure, which DFT may not use (4 atoms): 11 s on 4 vCPUs (AMD EPYC).", "r²SCAN single point, 20 runs: from 6 s (4 atoms, 200 k-points, spin-polarised) to 18 s (8 atoms, 504 k-points, spin-polarised, light settings) on 4 vCPUs (AMD EPYC), summing to 4.0 min.", "r²SCAN relaxation, 2 runs (4 atoms, 882 k-points): 10 s (4 steps) and 20 s (spin-polarised, 6 steps) on 4 vCPUs (AMD EPYC).", "r²SCAN relaxation, 5 runs: from 9 s (8 atoms, 392 k-points, spin-polarised, 7 steps) to 16 s (4 atoms, 4,860 k-points, 5 steps) on 16 vCPUs (AMD EPYC), summing to 60 s.", "r²SCAN single point with band energies (4 atoms, 4,608 k-points, bands at 420 k-points, spin-polarised): 11 s on 16 vCPUs (AMD EPYC).", "Together these used 37 vCPU-minutes."]}}